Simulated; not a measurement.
{"formula": "Ga2Al2Sn", "space_group": "I4/mmm", "property": "orbital make-up of the electronic states", "method": {"name": "r²SCAN, with Löwdin's projections of the states", "program": "our DFT code", "known_error": "In our tests on 61 crystals, our DFT code and VASP agreed within 0.05 eV on a centre and 1 point on a share nine times in ten, but another choice of orbitals often changes a share by 10 to 60% of itself, and typically moves a centre by 0.1 eV, or by 0.3 for an early metal's d and 0.7 for a metal's p."}, "notes": ["Our DFT code projects the states on free atoms' orbitals, made orthogonal by Löwdin's method, and our own script averages over energy, so counts and shares are approximate.", "A shell's centre is the mean energy of the middle 80% of its filled states, over all its element's atoms, and its marks are the means around their 10% and 90% points. Its count includes its share of the bonds, so a formally empty shell has one too.", "Energies are from the Fermi level, and states are counted down to −17 eV. A shell may have gaps between its marks, so its centre is a mean and needn't be a level. Weight in a distant band can pull a mark far out, and the centre too.", "Densities of states are of both spins, and are converged to about 5%, except beside narrow peaks and in dips. Those at the Fermi level are averaged over about 0.1 eV, so beside a steep edge they take in its tail.", "The rest of the states lies in shells that aren't named, such as most elements' outer s, or in no orbital, as between the atoms.", "These states are calculated without spin–orbit coupling, which would split Sn 5p.", "The remaining notes are on the crystal's structure and ground state.", "r²SCAN puts grey tin, the reference for Sn, about 0.1 eV per atom too far below white tin, the metal (against the real difference in Mehl et al., arXiv:2010.07168). So a metal's formation energy can be about 0.1 eV too high for each Sn atom, as our fit to measured intermetallics also finds, with a wide scatter. That changes its energy above the hull only where elemental Sn is a competing phase."], "values": {"filled_shells": {"Ga 4s": {"electrons_per_atom": 1.1, "centre_eV": -6.79, "lower_mark_eV": -10.3, "upper_mark_eV": -2.1}, "Ga 4p": {"electrons_per_atom": 2.3, "centre_eV": -3.83, "lower_mark_eV": -8.5, "upper_mark_eV": -0.8}, "Al 3p": {"electrons_per_atom": 1.9, "centre_eV": -4.46, "lower_mark_eV": -9.3, "upper_mark_eV": -0.9}, "Sn 5s": {"electrons_per_atom": 1.7, "centre_eV": -5.94, "lower_mark_eV": -9.5, "upper_mark_eV": -1.5}, "Sn 5p": {"electrons_per_atom": 1.9, "centre_eV": -3.18, "lower_mark_eV": -8.4, "upper_mark_eV": -0.5}}, "states_at_the_fermi_level_per_eV_per_atom": 0.31, "mean_states_per_eV_per_atom_in_ranges_from_the_fermi_level": {"−1.5 to 0 eV": 0.36, "−0.3 to 0 eV": 0.36, "0 to 0.3 eV": 0.26, "0 to 1.5 eV": 0.4}, "shares_at_the_fermi_level_percent": {"Ga 4p": 30, "Sn 5p": 22, "Al 3p": 20, "Ga 4s": 6, "Sn 5s": 4, "the rest": 18}, "states_at_the_fermi_level_per_eV_per_atom_of_its_element": {"Ga 4s": 0.043, "Ga 4p": 0.23, "Al 3p": 0.15, "Sn 5s": 0.061, "Sn 5p": 0.35}}, "structure": {"cell": {"a": 4.245, "c": 11.026}, "sites": [["Ga", "4e", 0, 0, 0.3893], ["Al", "4d", 0, 0.5, 0.25], ["Sn", "2a", 0, 0, 0]], "relaxed_in": "r²SCAN", "starting_structure": "a calculated one from the Alexandria database"}, "ground_state": {"method": "r²SCAN", "program": "our DFT code", "energy_above_hull_meV_per_atom": 131, "magnetic_order": "none"}, "notes_on_the_results": {"notes": ["Within 1.5 eV of the Fermi level the density of states, per eV and atom and averaged over about 0.1 eV, is highest (0.54) at +0.85 eV. Within 1.5 eV of the Fermi level it is lowest (0.25) at +0.25 eV."]}, "run_times": {"this_property": ["Our DFT code, r²SCAN single point with density of states (5 atoms, 9×9×9 k-mesh, 17×17×17 k-mesh for the density of states): 32 s on 4 vCPUs (Intel Xeon)."]}}